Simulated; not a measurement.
{"formula": "In2Se5", "space_group": "I4/m", "property": "electric field gradients and quadrupole couplings", "method": {"name": "r²SCAN+rVV10", "program": "dft", "known_error": "In our tests on 74 crystals, 83 quadrupole couplings of various elements lay typically 10% from the measured ones, and within 25% four times in five, though small ones can be far off."}, "notes": ["The gradients are for atoms at rest. Vzz is the tensor's principal value of largest size. A coupling is the size of eQVzz/h, for the isotope's tabulated quadrupole moment Q (Stone, IAEA, INDC(NDS)-0833, 2021). A site's number counts its element's sites in the structure's order.", "Spin–orbit coupling is left out, which can move the gradients at and beside In. In our tests it moved some heavy elements' by next to nothing, and Bi's in Bi₂Se₃ by over half.", "The remaining notes are on the crystal's structure and ground state.", "The gap in r²SCAN+rVV10 is typically 20 to 30% too narrow, by our tests."], "caution": "The crystal's structure or ground state is in some doubt; see the notes after the results.", "values": {"sites": {"In": {"Vzz_1e21_V_per_m2": -5.69, "asymmetry": 0.0, "Vzz_axis": "along c", "isotope": "115In", "quadrupole_coupling_size_MHz": 106, "highest_NQR_line_MHz": 17.7}, "Se1": {"Vzz_1e21_V_per_m2": -81.4, "asymmetry": 0.0}, "Se2": {"Vzz_1e21_V_per_m2": -10.5, "asymmetry": 0.31}}}, "structure": {"cell": {"a": 7.345, "c": 7.001}, "sites": [["In", "4d", 0, 0.5, 0.25], ["Se", "2a", 0, 0, 0], ["Se", "8h", 0.1874, 0.3115, 0]], "relaxed_in": "r²SCAN+rVV10", "starting_structure": "a calculated one from the Open Quantum Materials Database"}, "ground_state": {"method": "r²SCAN+rVV10", "program": "dft", "energy_above_hull_meV_per_atom": 43, "magnetic_order": "none"}, "notes_on_the_results": {"notes": ["By Löwdin's projections, In's p orbital along the axis of Vzz holds 0.53 electrons, and the two across it 0.51 each on average. These counts move charge from anions to cations, so they compare only between sites with like neighbours, and to about 0.03 electron. In our tests an imbalance of under 0.2 electron followed the gradient poorly.", "The remaining notes are on the crystal's structure and ground state.", "Another structure of this formula, one built by analogy with a form of In₂Te₅, in space group Cc, lies 24 meV per atom below the crystal."]}, "run_times": {"this_property": ["r²SCAN+rVV10 single point with electric field gradients (7 atoms, 192 k-points): 16 s on 4 vCPUs (AMD EPYC).", "r²SCAN+rVV10 single point (7 atoms, 192 k-points): 19 s on 4 vCPUs (AMD EPYC).", "Together these used 2.3 vCPU-minutes."]}}